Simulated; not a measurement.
{"material": "amorphous SiO₂/largely crystalline HfO₂ with an oxide layer of Ac, at 3.6×10¹⁴ cations/cm²", "family": "thinner and thicker dipole layers between amorphous silica and largely crystalline hafnia", "design": {"dopant": "Ac", "codopant": null, "share": 50, "cations": 4}, "added_cations_1e14_per_cm2": {"Ac": 3.63}, "method": "Learned potentials made this structure. NEP89 quenched the two films, and PET-MAD relaxed them, and then, with every mass set to 25 u, melted the middle of the stack at 5000 K, held it at 3200 K for 4.5 ps, cooled it to 1400 K in 9 ps and then to 100 K, and relaxed it. r²SCAN at 500 eV (PAW, Γ point, dipole correction) then relaxed it for up to 12 steps, towards 0.12 eV/Å. Atoms tagged 0 stayed where the potentials put them, and those tagged 2 moved as one body. The undoped stacks' and crystalline oxides' values were calculated beforehand in the DFT code, with the same PAW files. A threshold shift is the vacuum step of a blank, which is the same stack with a layer of HfO₂, less this stack's. The blank's layer has as many cations as this one. What HSE06 adds to the blank is taken from a blank with eight. No cell was tested for whether bonds still join the silica to the hafnia.", "check_against_measurements": "At this dose the method failed its check. With La, Al and Y, mean shifts from the blank were 0.165 V off, where predicting no shift gives 0.166, though the three came out in the measured order. From the stack with no layer, which wasn't the check's zero, they were 0.05 V off. The measured values were interpolated or scaled from other doses, and the other elements and quantities are unchecked at this one. No measured shift was compared for Ac.", "limits": "There is no silicon channel, gate metal or fixed charge, and the layer was put at the interface by hand. The potentials have no explicit long-range electrostatics. PET-MAD's energies favour large dipoles more than r²SCAN's do, so it probably exaggerates differences between layers. The slab's free faces can set its gap. The melt's height is fixed by an assumed volume for each oxide, which the added thickness mostly repeats.", "note": "This is one small glass. Its step scatters from glass to glass by 0.6 to 1.2 V, depending on the layer, so only the mean of many is a prediction. A state's shares are as the DFT code divides it among the atoms, and another division would give other shares.", "zero_of_the_shifts": "The blank only adds HfO₂ to HfO₂, which should shift nothing, yet its vacuum step lies 0.21 ± 0.05 V from that of the stack with no layer, for an unknown cause. So the zero of these shifts is unsure by about that much, and those from the blank were mostly more negative than the measured ones.", "threshold_shift_of_all_cells_V": {"mean": -0.321, "standard_error": 0.074, "cells": 128, "mean_from_the_stack_with_no_layer": -0.108}, "r2SCAN": {"vacuum_step_hafnia_less_silica_eV": -0.475, "slab_gap_eV": 4.196, "highest_filled_state_shares": {"Si": 0.01, "O": 0.95, "Hf": 0.04, "Ac": 0.01}, "lowest_empty_state_shares": {"Si": 0.0, "O": 0.39, "Hf": 0.61, "Ac": 0.0}, "threshold_shift_V": -0.966, "largest_force_left_eV_per_angstrom": 0.101, "dopants": {"Ac": {"effective_coordination_number": 5.25, "oxygen_bond_angstrom": 2.502, "share_of_its_oxygens_on_Si": 0.6, "share_of_its_oxygens_on_Hf": 0.6}}, "Si_O_Si_bridges": 41, "oxygens_on_one_Si": 14, "O_O_bonds": 0}, "structure_from_the_learned_potentials": {"cell_angstrom": [10.5, 10.5, 28.0], "elements": "Si Si Si O O Si O Si O O O O O Si O Si O Si O O O Si O O Si O O O O O Si Si Si O Si Si O Si O O O O Si O Si O O O O O Si Si O O O Si Si O O O Si O O Si O O O O O O O O O O Hf O Hf Hf Hf O O Hf O O O O O O Hf Hf O Hf Hf O O Hf Hf O O Hf Hf Hf O O O Hf O Hf O Hf Hf O O O O O Hf O O Hf O O O O O O O O O O Hf O O O O O Hf O O Hf O O O Hf O O Ac O Ac Ac Ac O O O", "tags": "0111111110000101010111011111001000110011111001111100000000010000100101112111222211211221122121221212212121112212111211221111212112112221212222211111111111", "positions_angstrom": [[6.223, 4.49, 6.487], [5.835, 4.325, 9.581], [8.6, 4.076, 10.944], [2.564, 2.657, 11.054], [9.302, 0.365, 11.298], [0.542, 5.646, 10.948], [0.91, 4.854, 9.526], [1.136, 0.191, 13.867], [2.674, 10.115, 13.548], [4.187, 0.811, 5.837], [7.568, 8.087, 5.938], [6.368, 3.982, 8.015], [7.666, 4.291, 5.739], [6.233, 7.187, 15.826], [9.73, 7.758, 7.42], [6.352, 8.93, 11.889], [4.166, 2.169, 8.031], [8.479, 2.593, 13.792], [9.373, 4.705, 7.674], [8.394, 3.161, 12.234], [5.111, 9.541, 12.731], [4.234, 0.176, 13.495], [4.89, 8.663, 6.292], [7.766, 9.123, 12.695], [8.982, 10.259, 12.73], [4.864, 5.601, 9.836], [0.858, 7.204, 10.731], [5.857, 7.453, 11.416], [3.679, 10.112, 8.13], [10.27, 10.38, 7.147], [6.922, 9.467, 8.934], [9.988, 9.17, 8.161], [6.169, 7.696, 6.747], [6.127, 0.39, 8.312], [4.426, 6.762, 10.952], [4.035, 2.127, 11.178], [9.416, 6.224, 5.39], [9.2, 7.764, 5.885], [9.467, 3.18, 9.829], [9.439, 5.436, 11.145], [0.964, 1.624, 13.09], [10.418, 9.686, 13.356], [1.821, 8.404, 10.177], [8.571, 9.499, 8.838], [10.389, 3.931, 8.686], [4.366, 5.239, 15.476], [6.543, 9.671, 10.468], [7.206, 4.591, 10.379], [3.876, 6.2, 12.378], [8.481, 0.968, 13.744], [9.216, 4.729, 6.044], [3.746, 9.859, 6.51], [6.428, 7.874, 8.371], [5.076, 3.48, 5.882], [2.205, 9.547, 5.97], [0.645, 10.102, 5.814], [0.906, 2.618, 6.144], [0.977, 9.071, 8.781], [0.717, 1.18, 5.342], [5.178, 3.148, 10.559], [3.995, 2.358, 6.411], [5.842, 6.102, 6.449], [2.51, 2.918, 6.019], [4.596, 0.791, 8.793], [4.236, 0.762, 10.324], [0.59, 2.769, 7.764], [10.373, 3.712, 5.468], [1.848, 9.7, 11.063], [10.183, 8.895, 5.119], [2.993, 0.763, 17.258], [7.175, 3.156, 14.578], [4.505, 1.608, 12.672], [9.83, 4.756, 21.059], [6.297, 0.368, 17.316], [1.261, 3.647, 13.723], [2.594, 8.845, 16.79], [1.081, 0.621, 21.352], [6.33, 8.53, 22.449], [2.826, 3.283, 22.451], [6.33, 10.003, 21.06], [2.778, 6.36, 17.184], [9.622, 2.178, 18.716], [6.329, 2.031, 20.866], [1.091, 1.17, 19.033], [4.711, 8.59, 18.427], [4.578, 1.986, 22.824], [1.08, 1.991, 22.824], [4.57, 0.906, 19.324], [6.318, 1.843, 18.725], [9.829, 3.285, 22.451], [2.831, 10.006, 21.066], [9.866, 7.48, 18.728], [6.326, 3.282, 22.451], [1.064, 6.161, 19.163], [1.08, 7.239, 22.825], [9.833, 8.534, 22.453], [4.439, 9.885, 16.735], [2.83, 2.034, 20.866], [4.869, 8.032, 15.521], [4.579, 0.619, 21.351], [4.577, 5.868, 21.345], [8.165, 9.93, 17.539], [6.333, 7.28, 20.862], [4.563, 6.094, 19.202], [8.075, 1.987, 22.822], [1.031, 10.204, 17.328], [6.124, 6.096, 17.16], [3.003, 2.061, 18.724], [8.08, 7.236, 22.818], [1.079, 5.873, 21.348], [6.465, 7.371, 18.79], [1.076, 4.433, 22.878], [3.128, 3.493, 13.934], [7.102, 8.275, 16.718], [9.907, 6.268, 17.105], [4.578, 4.428, 22.872], [1.057, 5.122, 17.275], [10.347, 3.591, 17.571], [9.836, 2.036, 20.868], [2.83, 8.532, 22.451], [1.16, 8.768, 18.961], [2.568, 3.864, 17.958], [8.093, 6.153, 19.196], [7.826, 3.117, 18.228], [8.078, 4.429, 22.874], [8.066, 8.673, 19.069], [9.832, 10.006, 21.064], [6.905, 6.261, 14.724], [1.269, 5.1, 15.243], [6.329, 4.753, 21.059], [2.842, 7.691, 18.709], [8.075, 0.77, 19.254], [4.581, 7.234, 22.818], [2.828, 7.283, 20.864], [9.84, 7.285, 20.865], [1.015, 0.294, 15.443], [8.078, 5.868, 21.347], [9.89, 8.894, 17.195], [2.826, 4.756, 21.063], [8.079, 0.618, 21.351], [4.582, 9.676, 22.876], [8.078, 9.678, 22.877], [1.082, 9.682, 22.881], [4.317, 4.964, 17.452], [9.736, 3.334, 14.504], [9.627, 0.862, 17.256], [0.801, 1.14, 10.483], [4.718, 0.333, 15.002], [2.825, 6.982, 14.639], [8.275, 4.625, 16.361], [5.248, 4.269, 13.52], [1.183, 4.997, 12.266], [4.96, 3.136, 18.008], [3.323, 7.696, 10.127]]}, "structure_after_r2SCAN": {"cell_angstrom": [10.5, 10.5, 28.0], "elements": "Si Si Si O O Si O Si O O O O O Si O Si O Si O O O Si O O Si O O O O O Si Si Si O Si Si O Si O O O O Si O Si O O O O O Si Si O O O Si Si O O O Si O O Si O O O O O O O O O O Hf O Hf Hf Hf O O Hf O O O O O O Hf Hf O Hf Hf O O Hf Hf O O Hf Hf Hf O O O Hf O Hf O Hf Hf O O O O O Hf O O Hf O O O O O O O O O O Hf O O O O O Hf O O Hf O O O Hf O O Ac O Ac Ac Ac O O O", "tags": "0111111110000101010111011111001000110011111001111100000000010000100101112111222211211221122121221212212121112212111211221111212112112221212222211111111111", "positions_angstrom": [[6.223, 4.49, 6.487], [5.903, 4.412, 9.565], [8.618, 4.134, 10.942], [2.627, 2.79, 10.884], [9.279, 0.493, 11.311], [0.618, 5.642, 10.931], [0.921, 4.868, 9.487], [1.148, 0.484, 13.827], [2.688, 10.368, 13.53], [4.187, 0.811, 5.837], [7.568, 8.087, 5.938], [6.368, 3.982, 8.015], [7.666, 4.291, 5.739], [6.378, 7.679, 15.738], [9.73, 7.758, 7.42], [6.36, 9.054, 11.916], [4.166, 2.169, 8.031], [8.44, 2.781, 13.798], [9.373, 4.705, 7.674], [8.261, 3.258, 12.221], [5.087, 9.706, 12.693], [4.252, 0.394, 13.436], [4.89, 8.663, 6.292], [7.752, 9.304, 12.743], [8.968, 10.449, 12.767], [4.931, 5.686, 9.821], [0.88, 7.205, 10.687], [5.865, 7.573, 11.447], [3.679, 10.112, 8.13], [10.27, 10.38, 7.147], [6.926, 9.48, 8.939], [9.988, 9.17, 8.161], [6.169, 7.696, 6.747], [6.127, 0.39, 8.312], [4.472, 6.833, 10.942], [4.076, 2.243, 11.061], [9.416, 6.224, 5.39], [9.2, 7.764, 5.885], [9.479, 3.207, 9.846], [9.529, 5.431, 11.217], [0.952, 1.847, 12.956], [10.421, 9.939, 13.423], [1.837, 8.42, 10.17], [8.571, 9.499, 8.838], [10.389, 3.931, 8.686], [4.446, 5.595, 15.377], [6.572, 9.735, 10.467], [7.298, 4.733, 10.288], [3.912, 6.257, 12.351], [8.45, 1.154, 13.788], [9.216, 4.729, 6.044], [3.746, 9.859, 6.51], [6.428, 7.874, 8.371], [5.076, 3.48, 5.882], [2.205, 9.547, 5.97], [0.645, 10.102, 5.814], [0.906, 2.618, 6.144], [0.977, 9.071, 8.781], [0.717, 1.18, 5.342], [5.278, 3.209, 10.495], [3.995, 2.358, 6.411], [5.842, 6.102, 6.449], [2.51, 2.918, 6.019], [4.596, 0.791, 8.793], [4.244, 0.807, 10.32], [0.59, 2.769, 7.764], [10.373, 3.712, 5.468], [1.847, 9.682, 11.102], [10.183, 8.895, 5.119], [3.115, 1.273, 17.154], [7.196, 3.418, 14.613], [4.51, 1.798, 12.583], [9.953, 5.312, 20.95], [6.411, 0.898, 17.204], [1.256, 3.849, 13.81], [2.718, 9.345, 16.764], [1.204, 1.177, 21.244], [6.453, 9.085, 22.34], [2.949, 3.839, 22.343], [6.453, 10.559, 20.951], [2.889, 6.849, 17.046], [9.726, 2.705, 18.599], [6.452, 2.587, 20.758], [1.215, 1.69, 18.945], [4.83, 9.095, 18.367], [4.701, 2.542, 22.716], [1.203, 2.547, 22.716], [4.698, 1.424, 19.218], [6.442, 2.373, 18.602], [9.953, 3.841, 22.343], [2.954, 10.562, 20.957], [9.97, 7.997, 18.618], [6.45, 3.838, 22.342], [1.201, 6.69, 19.064], [1.203, 7.795, 22.716], [9.956, 9.09, 22.345], [4.557, 10.364, 16.693], [2.953, 2.589, 20.757], [4.974, 8.459, 15.468], [4.703, 1.175, 21.242], [4.7, 6.424, 21.236], [8.277, 10.448, 17.429], [6.456, 7.836, 20.754], [4.673, 6.61, 19.1], [8.199, 2.542, 22.714], [1.147, 10.713, 17.284], [6.23, 6.586, 17.057], [3.134, 2.577, 18.609], [8.204, 7.792, 22.709], [1.202, 6.429, 21.24], [6.585, 7.882, 18.678], [1.199, 4.989, 22.769], [3.047, 3.436, 14.21], [7.197, 8.795, 16.647], [10.034, 6.774, 17.022], [4.701, 4.984, 22.764], [1.17, 5.612, 17.186], [10.473, 4.078, 17.436], [9.959, 2.592, 20.759], [2.954, 9.088, 22.343], [1.263, 9.286, 18.886], [2.68, 4.395, 17.917], [8.212, 6.687, 19.103], [7.944, 3.636, 18.095], [8.201, 4.985, 22.765], [8.171, 9.21, 18.966], [9.955, 10.562, 20.956], [7.131, 6.786, 14.674], [1.298, 5.474, 15.149], [6.452, 5.309, 20.951], [2.941, 8.182, 18.594], [8.186, 1.298, 19.148], [4.704, 7.79, 22.709], [2.952, 7.839, 20.756], [9.964, 7.841, 20.757], [1.095, 0.755, 15.382], [8.202, 6.424, 21.238], [10.003, 9.404, 17.101], [2.95, 5.312, 20.954], [8.203, 1.174, 21.243], [4.705, 10.232, 22.768], [8.201, 10.234, 22.768], [1.205, 10.238, 22.773], [4.426, 5.46, 17.361], [9.742, 3.533, 14.421], [9.749, 1.37, 17.17], [0.838, 1.177, 10.475], [4.808, 0.669, 14.895], [2.962, 7.386, 14.535], [8.408, 5.123, 16.142], [5.102, 4.257, 13.566], [1.342, 5.014, 12.205], [5.048, 3.63, 17.895], [3.354, 7.741, 10.11]]}, "run_times": ["melt and quench of 2 cells with the learned potential PET-MAD, 64 runs (154 atoms): 1,925 to 4,629 s each on 4 vCPUs (AMD EPYC, Intel Xeon).", "r²SCAN relaxation, 128 runs (154 atoms): 229 to 1,231 s each on 16 vCPUs (AMD EPYC, Intel Xeon).", "HSE06 single point, 4 runs (154 atoms): 626 to 1,275 s each on 16 vCPUs (AMD EPYC)."]}